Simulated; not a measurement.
{"formula": "CuMgTi(PO4)3", "space_group": "R3c", "property": "relaxed structure and formation energy", "method": {"name": "r²SCAN", "program": "dft", "known_error": "On oxides and halides in our tests, it missed measured formation enthalpies by 0.07 eV per atom and volumes by 1% on average. Its competing phases and elements may have used any of our builds. Put on one zero, their energies agreed within 0.13 meV per atom in nine of ten, but about one magnetic run in fifty ended in another state."}, "notes": ["A learned potential took the relaxation's first steps, and DFT finished it. No distortion of lower symmetry was looked for, except any that an order of spins or orbitals brings, so the crystal may be unstable against one.", "The hull is built from a list of measured and predicted phases of these elements, in the same method. Most of those were relaxed by a learned potential and then loosely by DFT, which in a few left the potential's cell as it was.", "In our tests the cohesive energies of 22 transition metals missed by 0.4 eV per atom on average, and a compound carries its elements' errors in proportion.", "A label such as O1 counts that element's sites, in the structure's order.", "Our list of phases has no other structure of this formula, so none was compared.", "The relaxed crystal is itself among the listed phases, one from the Materials Project.", "r²SCAN can choose the wrong magnetic order, or give one to a crystal that really has none."], "caution": "Some of these results are doubtful; see the notes after them.", "values": {"formation_energy_eV_per_atom": -2.385, "energy_above_hull_meV_per_atom": 53, "cohesive_energy_eV_per_atom": 5.41, "band_gap_eV": 1.07, "gap_is_direct": false, "least_direct_gap_eV": 1.18, "density_g_per_cm3": 3.29, "volume_Å3_per_atom": 11.79, "magnetic_order": "antiferromagnetic", "kind_of_order_is_decided_in_this_method": true, "net_moment_μB_per_formula_unit": 0.0, "dimensions_of_bonding": 3, "is_polar": true, "nearest_neighbours_Å": {"P–O": 1.51, "Ti–O": 1.86, "Cu–O": 1.91, "Mg–O": 2.09}, "neighbours": {"Cu": "6 O (3 at 1.91 and 3 at 2.01 Å) [CuO₆ octahedron, angles 79 to 100°]", "Mg": "6 O (3 at 2.09 and 3 at 2.16 Å)", "Ti": "6 O (3 at 1.86 and 3 at 2.04 Å) [TiO₆ octahedron, angles 78 to 96°]", "P": "4 O (1 at 1.51, 2 at 1.54 and 1 at 1.55 Å)", "O1": "1 P at 1.51 Å and 1 Cu at 1.91 Å (P–O–Cu 150°)", "O2": "1 P at 1.54 Å, 1 Cu at 2.01 Å and 1 Mg at 2.09 Å", "O3": "1 P at 1.54 Å and 1 Ti at 1.86 Å (P–O–Ti 156°)", "O4": "1 P at 1.55 Å, 1 Ti at 2.04 Å and 1 Mg at 2.16 Å"}, "shortest_distances_of_other_pairs_Å": {"Cu–Mg": 2.84, "Mg–Ti": 2.96}, "lowest_mixture_of_other_formulas": [{"formula": "CuMgP2O7", "space_group": "P-1", "share_of_atoms": 0.428, "formation_energy_eV_per_atom": -2.303, "structure_is_from": "the Materials Project"}, {"formula": "MgTi4(PO4)6", "space_group": "R-3", "share_of_atoms": 0.389, "formation_energy_eV_per_atom": -2.796, "structure_is_from": "the Materials Project"}, {"formula": "MgTi2O2(PO4)2", "space_group": "P2_1/c", "share_of_atoms": 0.083, "formation_energy_eV_per_atom": -2.928, "structure_is_from": "the Materials Project"}, {"formula": "Cu3(PO4)2", "space_group": "P-1", "share_of_atoms": 0.072, "formation_energy_eV_per_atom": -1.667, "structure_is_from": "the Materials Project"}, {"formula": "O2", "space_group": "C2/m", "share_of_atoms": 0.028, "formation_energy_eV_per_atom": -0.028, "structure_is_from": "the Materials Project"}], "energy_above_that_mixture_meV_per_atom": 53}, "structure": {"cell": {"a": 8.506, "c": 20.33}, "sites": [["Cu", "6a", 0, 0, 0.0016], ["Mg", "6a", 0, 0, 0.1414], ["Ti", "6a", 0, 0, 0.2873], ["P", "18b", -0.0014, 0.2933, 0.3953], ["O", "18b", 0.003, 0.2004, 0.4578], ["O", "18b", 0.0175, 0.1816, 0.0687], ["O", "18b", 0.148, 0.4754, 0.0004], ["O", "18b", 0.1693, 0.4829, 0.3854]], "relaxed_in": "r²SCAN", "before_relaxation": {"source": "a calculated one from the Materials Project", "space_group": "R3c", "cell": {"a": 8.602, "c": 20.634}, "sites": [["Cu", "6a", 0, 0, 0], ["Mg", "6a", 0, 0, 0.1408], ["Ti", "6a", 0, 0, 0.2882], ["P", "18b", 0.0005, 0.2951, 0.3953], ["O", "18b", 0.004, 0.2034, 0.4578], ["O", "18b", 0.0195, 0.1843, 0.0687], ["O", "18b", 0.148, 0.478, 0.0015], ["O", "18b", 0.1701, 0.4843, 0.3856]]}}, "notes_on_the_results": {"notes": ["Through its 6 O, Cu shares a face with 1 Mg, and corners with 6 P. Through its 6 O, Mg shares faces with 1 Cu and 1 Ti, and corners with 6 P. Through its 6 O, Ti shares a face with 1 Mg, and corners with 6 P. Through its 4 O, P shares corners with 2 Cu, 2 Mg and 2 Ti.", "The formation energy is relative to fcc Cu, hcp Mg, ω-Ti (lower in r²SCAN than its usual form), black P (measured enthalpies usually start from red P or else from white P, which lies higher) and O₂ molecules.", "The band gap is indirect, from Γ to the zone-boundary point k = (0, 0.5, 1). The least direct gap lies at a point near k = (0, 0.07, 0.91). Here k is in the reciprocal axes of the conventional cell.", "Without a U, the gap in r²SCAN of a compound with moments on an open d shell can be several times too narrow."]}, "run_times": {"relaxation_and_ground_state": ["The learned potential PET-MAD, first guess at the structure, which DFT may not use (36 atoms): 20 s on 4 vCPUs (AMD EPYC).", "r²SCAN single point, 2 runs (36 atoms): 26 s (50 k-points, light settings) and 36 s (3×3×3 k-mesh, spin-polarised) on 4 vCPUs (AMD EPYC).", "r²SCAN single point, 9 runs (spin-polarised): from 14 s (36 atoms, 50 k-points, light settings) to 60 s (72 atoms, 32 k-points, light settings) on 16 vCPUs (AMD EPYC), summing to 4.8 min.", "r²SCAN relaxation, 2 runs (36 atoms, spin-polarised): 25 s (3×3×3 k-mesh, 7 steps) and 39 s (50 k-points, 8 steps) on 16 vCPUs (AMD EPYC).", "r²SCAN single point with band energies, 3 runs (36 atoms, 98 k-points, spin-polarised): from 38 s (bands at 32 k-points) to 45 s (bands at 44 k-points) on 16 vCPUs (AMD EPYC), summing to 2.0 min.", "Together these used 2.2 vCPU-hours."]}}